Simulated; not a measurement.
{"material": "amorphous As₃₂Ge₂₄Te₄₄", "nominal_atomic_percent": {"As": 32.0, "Ge": 24.0, "Te": 44.0}, "how_its_cells_were_made": "A learned potential (a NEP) cooled 6 melts of about 100 atoms (starting temperature 1200 K) at 0.7 K/ps, under 0.3 GPa, and another, PET-MAD, annealed them. VASP, in r²SCAN+rVV10 without spin, then relaxed each glass's atoms and volume at 0 K. The melts were cooled under a load, which was chosen to bring six trial glasses near their measured densities. So fast a quench leaves more disorder than a real glass has, and the composition may really crystallise or unmix.", "cell": "Number 6 of 6. One cell's values scatter about the glass's.", "atoms_in_the_cell": {"As": 32, "Ge": 24, "Te": 44}, "structure": {"method": "A learned potential's quench, last relaxed in r²SCAN+rVV10 by our DFT code.", "cubic_cell_side_angstrom": 14.616, "positions_angstrom": {"As": [[13.88, 7.32, 0.42], [13.7, 11.15, 4.4], [9.97, 10.74, 5.15], [12.75, 6.71, 12.92], [2.44, 0.82, 6.87], [3.16, 4.56, 4.84], [6.3, 10.91, 4.0], [1.77, 10.27, 6.46], [7.8, 5.08, 13.37], [12.78, 6.49, 7.64], [8.31, 8.71, 8.4], [0.45, 3.82, 7.93], [2.64, 13.57, 10.97], [2.65, 2.85, 8.38], [4.04, 4.47, 7.14], [12.09, 14.42, 1.75], [8.21, 2.88, 12.32], [7.8, 5.75, 2.76], [14.38, 9.03, 5.6], [12.01, 11.7, 6.21], [2.55, 12.35, 3.37], [3.28, 10.02, 10.71], [1.05, 12.38, 5.36], [4.88, 2.78, 0.09], [5.47, 5.15, 14.28], [5.46, 5.36, 2.18], [3.54, 2.37, 3.7], [3.13, 11.95, 9.14], [0.91, 10.89, 8.72], [4.47, 0.93, 5.44], [5.66, 2.92, 2.5], [6.09, 11.62, 6.36]], "Ge": [[6.85, 12.36, 0.78], [8.51, 11.98, 6.73], [10.72, 3.48, 8.8], [0.73, 9.06, 13.88], [10.08, 8.8, 6.69], [6.25, 6.91, 9.92], [1.0, 5.71, 14.25], [1.74, 6.68, 10.88], [12.83, 1.18, 7.46], [5.62, 2.67, 6.7], [6.74, 3.36, 10.39], [5.98, 13.99, 13.78], [5.37, 10.54, 12.01], [0.87, 3.91, 5.5], [2.77, 12.06, 14.53], [10.39, 7.82, 0.86], [14.01, 2.41, 0.85], [9.81, 11.27, 13.26], [10.92, 0.98, 14.47], [12.63, 13.83, 12.35], [8.85, 4.55, 0.91], [7.68, 6.02, 6.57], [6.29, 9.26, 7.04], [6.93, 1.66, 14.0]], "Te": [[0.96, 7.57, 3.76], [7.85, 8.0, 1.41], [6.96, 8.53, 11.97], [10.1, 6.59, 5.41], [14.24, 8.33, 11.39], [0.53, 1.35, 5.06], [8.55, 4.92, 9.32], [11.78, 9.57, 2.11], [12.12, 8.97, 8.38], [5.88, 7.65, 5.07], [12.55, 11.67, 10.86], [11.17, 1.12, 9.67], [6.05, 13.36, 3.04], [6.18, 1.3, 8.9], [14.61, 14.51, 0.99], [12.45, 11.33, 13.69], [11.29, 5.41, 1.31], [1.51, 3.8, 1.34], [0.74, 4.42, 11.99], [0.96, 11.17, 1.6], [8.94, 14.53, 6.54], [10.5, 8.11, 12.87], [9.25, 11.31, 1.33], [13.79, 5.5, 4.26], [12.53, 2.73, 13.3], [7.56, 3.63, 5.3], [4.72, 4.91, 10.95], [0.86, 6.43, 8.17], [4.35, 8.45, 8.73], [8.78, 11.12, 9.19], [2.9, 7.44, 13.98], [6.32, 12.92, 11.42], [9.79, 14.07, 12.7], [1.34, 11.7, 12.39], [12.11, 5.42, 9.89], [14.05, 13.07, 8.3], [11.47, 14.21, 5.44], [8.8, 1.85, 1.34], [0.58, 0.27, 10.08], [3.48, 14.58, 14.5], [3.84, 10.05, 3.58], [11.53, 3.26, 6.33], [4.94, 10.48, 0.06], [12.28, 2.22, 2.86]]}}, "density": {"method": "The volume that VASP's r²SCAN+rVV10 gave after the learned potential's quench.", "known_error": "It was about 4% under the measured density in 32 chalcogenide glasses and films.", "g_per_cm3": 5.19}, "thermal_conductivity": {"method": "Calculated by the harmonic theory of Allen and Feldman, in r²SCAN+rVV10 without spin, by our plane-wave PAW DFT code. That relaxed the cell's atoms again at its volume, to 0.003 eV/Å, and found its force constants by perturbation theory, at 300 eV and Γ. They were interpolated to 4×4×4 wavevectors, with the long-ranged forces of the Born charges. A mode's diffusivity sums its couplings to the others by the heat flux, and we gave that sum's delta function a Gaussian's standard deviation of 0.36 meV, which is four spacings of the lower half of the modes. The modes have Bose–Einstein statistics, and the structure is frozen at every temperature. Anharmonicity, the long free paths of sound waves, any electrons' heat and a film's interfaces are left out.", "known_error": "It usually reads low, and it failed its check on changes. For about 35 chalcogenide glasses and films at room temperature, it gave a median of about 0.75 of the measured value, and 0.6 to 1.15 for eight in ten. Most bulk selenides read about 0.7, as did Ge₂Sb₂Te₅, the best-measured film, while one laboratory's films and two Te-rich glasses mostly read high. It followed the changes among bulk Ge–Ga–Se glasses, but among like tellurides it did worse than assuming none. Other temperatures are unchecked, and many such glasses soften or crystallise below 600 K.", "at_300_k_w_per_m_k": 0.133, "along_x_y_and_z_at_300_k_w_per_m_k": [0.143, 0.126, 0.13], "by_temperature_w_per_m_k": {"100 K": 0.124, "150 K": 0.129, "200 K": 0.131, "250 K": 0.132, "300 K": 0.133, "400 K": 0.134, "500 K": 0.134, "600 K": 0.134}}, "dielectric_response": {"method": "Perturbation theory in r²SCAN+rVV10 by our DFT code, on one shifted k-point, with the ions' part from the harmonic modes at Γ. One soft mode can dominate that part in a cell.", "known_error": "These weren't checked against measurements, and defect levels in a quenched cell's gap can inflate them. In 99 chalcogenide cells the electronic constant was a median 6% above that of a method in VASP, and the static one 9%. In this cell, the program warned that the k-points may be too few for this response.", "electronic_dielectric_constant": 13.9, "static_dielectric_constant": 20.1, "mean_born_charges_e": {"As": 0.15, "Ge": 1.83, "Te": -1.1}}, "run_times": ["r²SCAN+rVV10 relaxation, perturbation theory with a field and Allen–Feldman sums in our DFT code (100 atoms): 1,342 s on 16 vCPUs (AMD EPYC)."]}